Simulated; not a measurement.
{"formula": "Ba2LaCu2NbO8", "space_group": "I4/mcm", "property": "refractive index and optical absorption", "method": {"name": "r²SCAN by independent particles, moved to HSE06's gap, without excitons, local fields, phonons or spin–orbit coupling", "program": "dft", "known_error": "We have no test on magnets, and in our tests on 54 other crystals with direct gaps over 1.2 eV, it missed the refractive index measured below the gap by 3% on average."}, "notes": ["The onsets share the error of HSE06's gap. In our tests on nine magnetic oxides of copper, HSE06's gap was always wider than the measured one, by 1.4 eV on average.", "Coordinates of k are in the reciprocal axes of the conventional cell.", "The remaining notes are on the crystal's structure and ground state.", "r²SCAN can choose the wrong magnetic order, or give one to a crystal that really has none."], "caution": "Some of these results are doubtful; see the notes after them.", "values": {"refractive_index_at_long_wavelengths": 2.26, "electronic_permittivity": 5.13, "refractive_index_at_589_nm": 2.41, "refractive_index_at_589_nm_by_polarisation": {"across c": 2.53, "along c": 2.15}, "birefringence_at_long_wavelengths": 0.259, "birefringence_at_589_nm": 0.379, "abbe_number": null, "onset_of_direct_absorption_at_1_per_μm_eV": 3.1, "onset_above_band_gap_eV": 0.6, "onset_of_direct_absorption_at_10_per_μm_eV": 3.38, "direct_absorption_at_589_nm_per_μm": 0, "efficiency_of_an_ideal_solar_cell_0.5_μm_thick_by_direct_absorption_percent": 2.7}, "structure": {"cell": {"a": 5.597, "c": 24.223}, "sites": [["Ba", "8g", 0, 0.5, 0.0973], ["La", "4b", 0, 0.5, 0.25], ["Cu", "8f", 0, 0, 0.1778], ["Nb", "4c", 0, 0, 0], ["O", "8f", 0, 0, 0.0808], ["O", "8h", 0.2101, 0.7101, 0], ["O", "16l", 0.2493, 0.7493, 0.315]], "relaxed_in": "r²SCAN", "starting_structure": "a calculated one from the Materials Project"}, "ground_state": {"method": "r²SCAN", "program": "dft", "energy_above_hull_meV_per_atom": 0, "magnetic_order": "antiferromagnetic"}, "notes_on_the_results": {"notes": ["Every transition is moved up by 2.18 eV, which makes the least direct gap 3.09 eV, as in HSE06. The band gap in HSE06 is 2.50 eV, and without phonons nothing is absorbed between the two.", "The transition across r²SCAN's least direct gap, at the zone-boundary point k = (0.5, 0.5, 0), is weak: its Kane energy 2|p|²/m is 0.07 eV, as a mean over polarisations (0.00 across c and 0.21 along c). No transition at that point up to 3.0 eV higher has a mean Kane energy of 1 eV.", "The polarisations' onsets lie close together: their spread, from where one reaches 1 per μm to where all do, is 0.05 eV.", "Up to 10 eV, the mean ε₂, smoothed, has peaks of 9.5 at 3.5 eV, 1.6 at 5.5 eV and 5.0 at 7.4 eV.", "The mean index rises by 0.1484 from 656 to 486 nm, for an Abbe number of 9.5, which doesn't count, since with phonons the crystal would absorb some of that light across its indirect gap.", "Sunlight (AM1.5G) offers 6.2 mA/cm² above the band gap of 2.50 eV, of which a film 500 nm thick on a mirror, with no reflection at its front, absorbs 1.3 by direct transitions. With only the radiative loss of a perfect absorber with that gap, a film's efficiency would be 2.7%. With so indirect a gap a real film also absorbs with a phonon's help, as silicon does, and could be far more efficient. That is as uncertain as the absorption near the edge.", "The shift exceeds the gap that it corrects, so the strength of the absorption near the edge is uncertain. Where that absorption is strong, the index is uncertain too, even at long wavelengths. In a magnet one shift for all transitions is crude, and those within an ion's own shell, which colour many such crystals, are missing. r²SCAN misplaces the f levels of La, so the transitions from or to them are unreliable.", "The remaining notes are on the crystal's structure and ground state.", "Without a U, the gap in r²SCAN of a compound with moments on an open d shell can be several times too narrow."]}, "run_times": {"this_property": ["HSE06 single point with band energies (28 atoms, 25 k-points, bands at 3 k-points, spin-polarised): 94 s on 16 vCPUs (AMD EPYC).", "r²SCAN single point with independent-particle optics, 2 runs (28 atoms, 100 k-points, spin-polarised): 57 s (1 k-point for the optics, 90 empty bands) and 47 min (136 empty bands) on 16 vCPUs (AMD EPYC).", "Together these used 13 vCPU-hours."]}}